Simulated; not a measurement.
{"formula": "Na4P2Se6", "space_group": "Cmce", "property": "relaxed structure and formation energy", "method": {"name": "r²SCAN+rVV10", "program": "dft", "known_error": "On compounds with a large volume per atom in our tests, it missed measured formation enthalpies by 0.06 eV per atom and volumes by 1.7% on average. Its competing phases and elements may have used any of our builds. Put on one zero, their energies agreed within 0.13 meV per atom in nine of ten, but about one magnetic run in fifty ended in another state."}, "notes": ["A learned potential took the relaxation's first steps, and DFT finished it. No distortion of lower symmetry was looked for, except any that an order of spins or orbitals brings, so the crystal may be unstable against one.", "The hull is built from a list of measured and predicted phases of these elements, in the same method. Most of those were relaxed by a learned potential and then loosely by DFT, which in a few left the potential's cell as it was.", "A label such as Na1 counts that element's sites, in the structure's order.", "The formation energy is relative to bcc Na, black P (measured enthalpies usually start from red P or else from white P, which lies higher) and trigonal Se.", "The gap in r²SCAN+rVV10 is typically 20 to 30% too narrow, by our tests."], "values": {"formation_energy_eV_per_atom": -0.838, "energy_above_hull_meV_per_atom": 0, "cohesive_energy_eV_per_atom": 3.16, "band_gap_eV": 2.32, "gap_is_direct": false, "least_direct_gap_eV": 2.43, "density_g_per_cm3": 3.4, "volume_Å3_per_atom": 25.54, "magnetic_order": "none", "dimensions_of_bonding": 3, "is_polar": false, "nearest_neighbours_Å": {"P–Se": 2.19, "Na–Se": 3.01}, "neighbours": {"Na1": "6 Se (2 at 3.01, 2 at 3.04 and 2 at 3.15 Å)", "Na2": "7 Se (6 at 3.08 to 3.16 and 1 at 3.69 Å) and 2 P at 3.21 and 3.46 Å [2 more Se at 4.17 Å]", "P": "3 Se at 2.19 Å, 1 P at 2.25 Å and 1 Na at 3.21 Å", "Se1": "1 P at 2.19 Å and 5 Na (4 at 3.01 to 3.16 and 1 at 3.69 Å)", "Se2": "1 P at 2.19 Å and 4 Na at 3.04 to 3.16 Å"}, "lowest_mixture_of_other_formulas": [{"formula": "Na3PSe4", "space_group": "P-42_1c", "share_of_atoms": 0.889, "formation_energy_eV_per_atom": -0.905, "structure_is_by_analogy": true}, {"formula": "PSe", "space_group": "P2_1/c", "share_of_atoms": 0.111, "formation_energy_eV_per_atom": -0.082, "structure_is_from": "the Materials Project"}], "energy_above_that_mixture_meV_per_atom": -25}, "structure": {"cell": {"a": 11.705, "b": 13.168, "c": 7.952}, "sites": [["Na", "8e", 0.25, 0.0277, 0.25], ["Na", "8f", 0, 0.1849, 0.6541], ["P", "8f", 0, 0.0792, 0.0528], ["Se", "8f", 0, 0.0548, 0.3255], ["Se", "16g", 0.1549, 0.1551, 0.964]], "relaxed_in": "r²SCAN+rVV10", "before_relaxation": {"source": "a calculated one from the Materials Project", "space_group": "Cmce", "cell": {"a": 11.816, "b": 13.279, "c": 8.022}, "sites": [["Na", "8e", 0.25, 0.0278, 0.25], ["Na", "8f", 0, 0.1847, 0.6565], ["P", "8f", 0, 0.0782, 0.0538], ["Se", "8f", 0, 0.0532, 0.3236], ["Se", "16g", 0.1532, 0.1537, 0.9666]]}}, "notes_on_the_results": {"notes": ["Through its 6 Se, Na1 shares edges with 6 Na and 2 P, and corners with 8 Na (Na–Se–Na 103 to 166°) and 2 P. Through its 7 Se, Na2 shares faces with 2 Na and 1 P, edges with 5 Na and 1 P, and corners with 8 Na and 2 P. Through its 3 Se, P shares a face with 1 Na, edges with 3 Na, and corners with 4 Na.", "Another structure of this formula, one built by analogy with a form of Na₂PS₃, in space group C2/m, lies 4 meV per atom below the crystal, which counts as a tie, and has nearly the same volume.", "The relaxed crystal is itself among the listed phases, one from the Materials Project, and the Materials Project or the COD lists a sample in its space group.", "No moments survive from a start with parallel spins.", "The band gap is indirect, from Γ to a point near k = (0, 1, 0.33). The least direct gap lies at a point near k = (0, 1, 0.33). Here k is in the reciprocal axes of the conventional cell."]}, "run_times": {"relaxation_and_ground_state": ["The learned potential PET-MAD, first guess at the structure, which DFT may not use (24 atoms): 11 s on 4 vCPUs (Intel Xeon).", "r²SCAN+rVV10 single point, 2 runs (24 atoms): 20 s (105 k-points) and 53 s (3×3×3 k-mesh, spin-polarised) on 4 vCPUs.", "r²SCAN+rVV10 relaxation (24 atoms, 3×3×3 k-mesh, 6 steps): 27 s on 4 vCPUs (Intel Xeon 6975P-C).", "r²SCAN+rVV10 single point with band energies (24 atoms, 3×3×3 k-mesh, bands at 36 k-points): 3 s on one H100 GPU.", "r²SCAN+rVV10 single point with band energies, 2 runs (24 atoms, 3×3×3 k-mesh): 22 s (bands at 23 k-points) and 34 s (bands at 15 k-points) on 4 vCPUs (Intel Xeon).", "Together these used 11 vCPU-minutes and 3 s of an H100."]}}